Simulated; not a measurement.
{"formula": "Dy2(SO3)2(SO4)·2H2O", "space_group": "C2/c", "property": "electronic permittivity and Born charges", "method": {"name": "HSE06 perturbation theory, with the ions held, on the structure from r²SCAN", "program": "our DFT code", "known_error": "In our tests of HSE06 on 19 crystals without moments, the electronic permittivity was typically 2% from the measured one, and at worst 35% too low, but no tested crystal was molecular or hydrogen-bonded or had 4f in the core."}, "notes": ["The indices and the reflectance, at normal incidence, hold well below the gap and above the vibrations, and the polarisability is by Clausius and Mossotti's relation. A single permittivity is a mean over directions, and the single index and the reflectance follow from the mean electronic permittivity. The principal indices are listed lowest first, and the birefringence is their spread.", "Tensors have x along a and y in the plane of a and b, and a Born tensor is that of the atom at its site's listed position, with a row for each direction of the field. An element's sites are numbered in the structure's order.", "The structure's stability wasn't tested in HSE06.", "The remaining notes are on the crystal's structure and ground state.", "Dy is calculated as trivalent, with its 4f electrons held in the core, so their moment and levels are left out. Its PAW file is pslibrary's, regenerated with an added f projector that was set by agreement with VASP.", "The gap in r²SCAN is usually too narrow, but the 4f levels that are left out, above all Pr's and Tb's, can really lie inside a wide gap, and make the real one narrower still."], "values": {"electronic_permittivity": 2.71, "refractive_index": 1.65, "principal_refractive_indices": [1.596, 1.665, 1.679], "birefringence": 0.082, "reflectance_below_the_gap": 0.06, "electronic_polarisability_Å3_per_formula_unit": 21.2, "electronic_permittivity_tensor": [[2.6, 0, -0.11], [0, 2.77, 0], [-0.11, 0, 2.76]], "born_charges_e": [{"site": "Dy", "mean": 4.01, "tensor": [[3.76, 0.2, -0.22], [0.31, 4.14, 0.03], [-0.12, -0.14, 4.13]]}, {"site": "H1", "mean": 0.54, "tensor": [[0.43, 0.15, -0.09], [0.11, 0.75, -0.15], [-0.07, -0.14, 0.43]]}, {"site": "H2", "mean": 0.59, "tensor": [[0.81, -0.32, 0.31], [-0.18, 0.46, -0.07], [0.18, -0.07, 0.5]]}, {"site": "S1", "mean": 3.81, "tensor": [[4.33, 0, -0.25], [0, 3.88, 0], [0.2, 0, 3.22]]}, {"site": "S2", "mean": 2.54, "tensor": [[1.81, -0.03, -0.76], [-0.18, 2.69, 0.07], [-0.93, -0.04, 3.12]]}, {"site": "O1", "mean": -1.12, "tensor": [[-1.36, 0.09, -0.23], [0.11, -1.13, -0.01], [-0.16, -0.02, -0.85]]}, {"site": "O2", "mean": -1.59, "tensor": [[-1.84, 0.75, 0.57], [0.66, -1.68, -0.5], [0.4, -0.48, -1.26]]}, {"site": "O3", "mean": -1.69, "tensor": [[-2.29, -0.56, -0.46], [-0.5, -1.59, -0.43], [-0.49, -0.4, -1.18]]}, {"site": "O4", "mean": -1.73, "tensor": [[-1.84, 0, 0.56], [0.05, -0.87, 0.11], [1.42, 0.2, -2.49]]}, {"site": "O5", "mean": -1.72, "tensor": [[-0.87, -0.14, 0.19], [0.21, -2.25, 0.77], [-0.18, 0.42, -2.04]]}, {"site": "O6", "mean": -1.74, "tensor": [[-0.78, -0.27, 0.25], [0.04, -2.47, 0.89], [-0.16, 0.6, -1.98]]}]}, "structure": {"cell": {"a": 11.633, "b": 6.763, "c": 12.727, "beta": 102.31}, "sites": [["Dy", "8f", 0.1998, 0.0121, 0.1746], ["H", "8f", 0.0079, 0.3054, 0.3596], ["H", "8f", 0.0499, 0.1032, 0.4113], ["S", "4e", 0, 0.6669, 0.25], ["S", "8f", 0.2205, 0.4775, 0.576], ["O", "8f", 0.0204, 0.1781, 0.1214], ["O", "8f", 0.0432, 0.2086, 0.6718], ["O", "8f", 0.0953, 0.4655, 0.807], ["O", "8f", 0.1881, 0.0034, 0.4932], ["O", "8f", 0.2282, 0.1877, 0.3419], ["O", "8f", 0.2441, 0.3471, 0.1556]], "relaxed_in": "r²SCAN", "starting_structure": "a measured one from the Crystallography Open Database"}, "ground_state": {"method": "r²SCAN", "program": "our DFT code", "energy_above_hull_meV_per_atom": 29, "magnetic_order_without_4f_moments": "none"}, "run_times": {"this_property": ["Our DFT code, HSE06 single point (42 atoms, 9 k-points): 93 s on 16 vCPUs (Intel Xeon).", "Our DFT code, HSE06 DFPT permittivity and Born charges with their ground state (42 atoms, 9 k-points): 12 min on 32 vCPUs (Intel Xeon).", "Together these used 6.7 vCPU-hours."]}}